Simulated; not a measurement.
{"formula": "BaGa4Se7", "space_group": "Pc", "property": "band gap under pressure", "method": {"name": "r²SCAN+rVV10, from cells of slightly less and more volume with the shape and atoms relaxed, at 0 K", "program": "dft", "known_error": "In our tests of r²SCAN on nine mostly stiff crystals without moments, the gap's dE/d ln V was on average 1.0 eV from the measured one and its dE/dP 7 meV per GPa, though a soft crystal's error per GPa can be many times that."}, "notes": ["The remaining notes are on the crystal's structure and ground state.", "The gap in r²SCAN+rVV10 is typically 20 to 30% too narrow, by our tests."], "structure": {"cell": {"a": 7.648, "b": 6.523, "c": 14.711, "beta": 121.09}, "sites": [["Ba", "2a", 0, 0.1457, 0], ["Ga", "2a", 0.0737, 0.3431, 0.3194], ["Ga", "2a", 0.3287, 0.1359, 0.8219], ["Ga", "2a", 0.558, 0.3351, 0.3059], ["Ga", "2a", 0.5669, 0.4896, 0.0471], ["Se", "2a", 0.2387, 0.3928, 0.5048], ["Se", "2a", 0.2366, 0.481, 0.7373], ["Se", "2a", 0.4673, 0.0097, 0.2231], ["Se", "2a", 0.5622, 0.1339, 0.0082], ["Se", "2a", 0.7492, 0.4696, 0.7429], ["Se", "2a", 0.7826, 0.3514, 0.4929], ["Se", "2a", 0.9968, 0.0041, 0.7672]], "relaxed_in": "r²SCAN+rVV10", "starting_structure": "a measured one from the Crystallography Open Database"}, "values": {"gap_slope_with_pressure_meV_per_GPa": 41.9, "gap_slope_with_log_volume_eV": -1.48, "least_direct_gap_slope_with_log_volume_eV": -1.48, "hydrostatic_bulk_modulus_GPa": 35.3}, "ground_state": {"method": "r²SCAN+rVV10", "program": "dft", "energy_above_hull_meV_per_atom": 2, "band_gap_eV": 2.12, "magnetic_order": "none"}, "notes_on_the_results": {"notes": ["With 2% less and more volume (steps of 0.02 in ln V), and the shape and atoms relaxed, the pressure changes by +0.75 and −0.66 GPa, which is a bulk modulus of 35.3 GPa. Each 1% of volume changes a by 0.26%, b by 0.31% and c by 0.39%, and the angles too.", "The r²SCAN+rVV10 gap changes by +26 meV when squeezed and by −33 meV when stretched, so dE/d ln V is −1.48 eV and dE/dP is 41.9 meV per GPa.", "The gap stays direct, so the least direct gap has nearly the same slope."]}, "run_times": {"this_property": ["r²SCAN+rVV10 relaxation in a fixed cell, 7 runs (24 atoms, 64 k-points): from 91 s (4 steps) to 2.6 min (6 steps) on 16 vCPUs (AMD EPYC), summing to 15 min.", "r²SCAN+rVV10 single point with band energies, 3 runs (24 atoms, 18 k-points, bands at 38 k-points): 37 to 44 s each on 16 vCPUs (AMD EPYC), summing to 2.0 min.", "Together these used 4.4 vCPU-hours."]}}